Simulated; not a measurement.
{"formula": "FeTaTe3", "space_group": "P2_1/m", "property": "one free layer's structure and bands, and the energy to peel it off the crystal", "method": {"name": "r²SCAN+rVV10, with HSE06 for the gap that is marked so", "program": "dft", "known_error": "Layers with moments or a Hubbard U are all but untested against measurement, and in our tests of r²SCAN+rVV10 on others its exfoliation energies lay within the wide scatter of measurements for three crystals and 35% under the one measurement for a fourth, the gaps of 11 monolayers were on average a fifth narrower than tunnelling spectra give on a substrate (which itself narrows them), and the ionisation energies of three dichalcogenides were within 0.15 eV of the usual values on a substrate, so that with the narrow gaps their affinities came out 0.4 to 0.6 eV too large, while wide-gap BN's ionisation energy was 1.5 eV too small. Those tests were all without HSE06."}, "notes": ["The layer's other figures leave out spin–orbit coupling.", "The free layer keeps the order of spins that it has within the crystal, and no other was tried.", "The shortest contact between the crystal's layers is Te–Te.", "The layer was relaxed with about 14 Å of vacuum between its images, keeping its symmetry, and wasn't tested for distortions or unstable vibrations. Its cell is converged to about 0.3% by its stress, with any steps made between relaxations in fixed cells.", "The space group and the ground state are the bulk crystal's, as are the sizes of the errors in the later notes, though their warnings about the method hold for the layer too.", "The remaining notes are on the crystal's structure and ground state.", "r²SCAN's large moments can open a gap in a chalcogenide or pnictide of Fe, Co or Ni that is really a metal, as FeSe is, though a real gap may also be over twice as wide.", "r²SCAN+rVV10 can choose the wrong magnetic order, or give one to a crystal that really has none."], "caution": "Some of these results are doubtful; see the notes after them.", "structure": {"free_layer": {"layer_group_in_its_standard_setting": "p2_1/m11", "cell": {"a": 3.682, "b": 10.411, "gamma": 90.0}, "columns": ["element", "x", "y", "height_Å", "moment_within_its_sphere_μB"], "atoms": [["Fe", 0.75, 0.892, -0.244, -2.78], ["Fe", 0.25, 0.108, 0.244, 2.78], ["Ta", 0.25, 0.6886, -0.293, 0.35], ["Ta", 0.75, 0.3114, 0.293, -0.35], ["Te", 0.75, 0.7441, -2.282, -0.01], ["Te", 0.75, 0.1104, -1.594, 0.01], ["Te", 0.25, 0.4359, -1.46, 0.02], ["Te", 0.75, 0.5641, 1.46, -0.02], ["Te", 0.25, 0.8896, 1.594, -0.01], ["Te", 0.25, 0.2559, 2.282, 0.01]], "relaxed_in": "r²SCAN+rVV10"}, "bulk_crystal": {"cell": {"a": 7.623, "b": 3.691, "c": 10.413, "beta": 114.04}, "sites": [["Fe", "2e", 0.0339, 0.25, 0.402], ["Ta", "2e", 0.9609, 0.25, 0.8009], ["Te", "2e", 0.2287, 0.25, 0.6782], ["Te", "2e", 0.3237, 0.25, 0.3385], ["Te", "2e", 0.7864, 0.25, 0.0006]], "relaxed_in": "r²SCAN+rVV10", "starting_structure": "a calculated one from the Materials Project"}}, "values": {"exfoliation_energy_meV_per_Å2": 20.5, "exfoliation_energy_meV_per_atom": 79, "layer_band_gap_eV": 0.06, "layer_gap_is_direct": true, "layer_valence_top_at": "Γ", "layer_conduction_bottom_at": "Γ", "layer_band_gap_hse06_eV": 0.41, "layer_band_gap_with_spin_orbit_eV": 0.13, "layer_ionisation_energy_eV": 4.7, "layer_electron_affinity_eV": 4.64, "layer_magnetic_order": "antiferromagnetic", "layer_thickness_between_outermost_nuclei_Å": 4.56, "layer_strain_when_freed_percent": {"least": -0.3, "greatest": 0.0}, "layer_spacing_in_the_crystal_Å": 6.96, "shortest_contact_between_layers_Å": 3.82}, "ground_state": {"method": "r²SCAN+rVV10", "program": "dft", "energy_above_hull_meV_per_atom": 0, "magnetic_order": "antiferromagnetic"}, "notes_on_the_results": {"notes": ["Where the edges lie is less sure than the gap, since other valleys may come close.", "In HSE06, by the DFT code, at the same positions and without spin–orbit coupling, the layer's gap is 0.41 eV. The crystal's gap in HSE06 is 0.28 eV.", "In the DFT code's r²SCAN+rVV10, the layer's gap is 0.13 eV with spin–orbit coupling and 0.06 eV without. The gaps alone don't show whether it has inverted the bands. The run with the coupling was started with the spins along the layer's normal."]}, "run_times": {"this_property": ["r²SCAN+rVV10 single point, 11 runs (10 atoms, spin-polarised): from 61 s (90 k-points, cell with vacuum) to 7.2 min (900 k-points) on 16 vCPUs, summing to 43 min.", "r²SCAN+rVV10 relaxation in a fixed cell, 4 runs (10 atoms, 90 k-points, spin-polarised, cell with vacuum): from 3.2 min (4 steps) to 4.6 min (3 steps) on 16 vCPUs, summing to 15 min.", "r²SCAN+rVV10 single point with band energies, 12 runs (10 atoms, 90 k-points, spin-polarised, cell with vacuum): from 67 s (bands at 12 k-points) to 3.3 min (bands at 106 k-points) on 16 vCPUs (AMD EPYC), summing to 19 min.", "HSE06 single point with band energies, 3 runs (10 atoms, 10 k-points, spin-polarised, cell with vacuum): from 5.1 min (bands at 3 k-points) to 7.5 min (bands at 5 k-points) on 32 vCPUs, summing to 19 min.", "HSE06 single point with band energies, 2 runs (10 atoms, 30 k-points, spin-polarised): 3.5 min (bands at 5 k-points) and 4.2 min (bands at 7 k-points) on 16 vCPUs (AMD EPYC).", "PBEsol+U single point, 7 runs (10 atoms, spin-polarised): from 9 s (12 k-points) to 24 s (6 k-points, cell with vacuum) on 4 vCPUs (AMD EPYC), summing to 2.3 min.", "PBEsol+U search for the lowest filling of the orbitals (10 atoms, 6 k-points, spin-polarised, cell with vacuum, light settings): 27 s on 4 vCPUs (AMD EPYC).", "HSE06 single point (10 atoms, 30 k-points, spin-polarised): 2.5 min on 16 vCPUs (Intel Xeon).", "r²SCAN+rVV10+SOC single point with band energies, 2 runs (10 atoms, 40 k-points): 6.2 min (bands at 11 k-points) and 41 min (with a search for the band edges over many further k-points) on 16 vCPUs (AMD EPYC).", "Together these used 46 vCPU-hours."]}}